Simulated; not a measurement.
{"formula": "LaAu2Ga2", "space_group": "P4/nmm", "property": "Mössbauer parameters", "of": {"nucleus": "197Au"}, "method": {"name": "r²SCAN", "program": "dft", "known_error": "Those of linear gold(I) were 11 to 38% too small, and those of square-planar gold(III) up to 1.9 mm/s off, most of all where the measured one is near zero."}, "notes": ["Spin–orbit coupling is left out, which can move the gradients at and beside Au. In our tests it moved some heavy elements' by next to nothing, and Bi's in Bi₂Se₃ by over half.", "The line was fitted to shifts from −1.47 to +2.45 mm/s, so one outside that range may be further off."], "values": {"sites": {"Au1": {"isomer_shift_mm_per_s": null, "quadrupole_splitting_mm_per_s": -0.63, "Vzz_1e21_V_per_m2": -5.98, "asymmetry": 0, "Vzz_axis": "along c"}, "Au2": {"isomer_shift_mm_per_s": null, "quadrupole_splitting_mm_per_s": 0.3, "Vzz_1e21_V_per_m2": 2.87, "asymmetry": 0, "Vzz_axis": "along c (towards a neighbouring Ga)"}}}, "structure": {"origin_choice": 2, "cell": {"a": 4.467, "c": 10.436}, "sites": [["La", "2c", 0.25, 0.25, 0.2507], ["Au", "2a", 0.75, 0.25, 0], ["Au", "2c", 0.25, 0.25, 0.6282], ["Ga", "2b", 0.75, 0.25, 0.5], ["Ga", "2c", 0.25, 0.25, 0.8699]], "relaxed_in": "r²SCAN", "starting_structure": "a calculated one from the Alexandria database"}, "ground_state": {"method": "r²SCAN", "program": "dft", "energy_above_hull_meV_per_atom": 0, "magnetic_order": "none"}, "notes_on_the_results": {"notes": ["The parameters are for atoms at rest. Velocities are for the γ ray of 77.3 keV. The splitting has the sign of eQVzz, for the ground level's tabulated quadrupole moment Q of +547 mb (Stone, IAEA, INDC(NDS)-0833, 2021). A site's number counts its element's sites in the structure's order.", "At Au1 the isomer shift comes out as +3.33 mm/s.", "At Au2 the isomer shift comes out as +4.48 mm/s.", "By Löwdin's projections in the DFT code, Au1's d orbitals hold 9.59 electrons, and dxy + dx²−y² − (dxz + dyz)/2 − dz² is +0.02, with z along the axis of Vzz; Au2's d orbitals hold 9.51 electrons, and dxy + dx²−y² − (dxz + dyz)/2 − dz² is −0.01, with z along the axis of Vzz. These counts move charge from anions to cations, so they compare only between sites with like neighbours, and to about 0.03 electron. A positive imbalance makes Vzz more positive, but uneven p orbitals, which aren't counted, often outweigh it.", "The isomer shift is against a source in Pt, from the density at the nucleus by a straight line that is fitted to the measured shifts of 12 sites. It misses those by nearly a fifth of their range, so the shift isn't given as a value."]}, "run_times": {"this_property": ["r²SCAN single point with electric field gradients (10 atoms, 1,960 k-points): 84 s on 4 vCPUs (Intel Xeon).", "r²SCAN single point with electric field gradients on a coarser k-mesh as a check (10 atoms, 864 k-points): 73 s on 4 vCPUs (Intel Xeon).", "r²SCAN single point (10 atoms, 432 k-points): 29 s on 4 vCPUs (AMD EPYC).", "Together these used 12 vCPU-minutes."]}}